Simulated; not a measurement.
{"material": "NbAl₃ on Ge(001)", "family": "metallic compounds on silicon and germanium", "design": {"semiconductor": "Ge", "face": "(001)", "contact": "NbAl3"}, "name": "NbAl₃ on Ge(001)", "semiconductor": "Ge", "semiconductor_face": "(001)", "contact": "NbAl3", "contact_structure": "D0₂₂", "contact_space_group": "I4/mmm", "spin": "none, so any magnetic order is left out", "terminating_element": null, "segregated_element": null, "method": "Periodic cells of alternating semiconductor and contact, each with two interfaces and its own orientation of the contact, which takes the strain. The learned potential PET-MAD chose each cell's endings and arrangement. Our DFT code then relaxed all but the semiconductor's middle in r²SCAN (PAW, 480 eV). A barrier joins r²SCAN's Fermi level to the bulk's HSE06 band edges through the electrostatic potential in that middle, with spin–orbit coupling in the valence edge. It and the interface energy are means of the cell's two interfaces. The interface energy is against the bulk semiconductor and the strained contact, whose strain energy is the learned potential's, at the chemical potentials given, which are in the middle of any range that is left free, and against the pure element for any added atoms. That with no reservoir has each cell at the potentials that favour it least, of those that the two crystals allow. A relaxation has settled once its forces are under 0.12 eV/Å and the next step promises under 0.03 eV, or once they are under 0.35 eV/Å and two steps have gained under 0.03 eV.", "check_against_measurements": {"summary": "This method failed its comparison with measurements on such contacts. Against published barriers of 12 compound contacts on Si and Ge, half of them sputtered nitrides and most with one reading, it was 0.30 eV off (root mean square). The difference between two contacts was 0.36 eV off, which is worse than the 0.26 eV of predicting none, and had the right sign in only 7 of 18 pairs that differ by 0.2 eV or more. Three of the nitrides, including the worst miss, had an amorphous layer at the interface, which the calculation lacks, but it fails without them too. SiGe and interface energies are unchecked. So these values are this method's, and aren't known to be a real contact's.", "properties": {}}, "known_limit": "In the comparison with measurements, six of the seven contacts on Ge whose electron barriers were calculated under 0.35 eV measure 0.49 to 0.60 eV. So a low calculated electron barrier on Ge, or a high one for holes, is probably not a real contact's.", "notes": ["every interface is clean and at 0 K; the search lets the outer 3 to 4 Å of each crystal mix, which for a reactive metal can take up most or all of the contact, as that may be only 11 Å thick", "the search is short and can miss the lowest arrangement, and the barriers have no image lowering or band bending", "the k-mesh is shifted to leave out the zone's centre, so states at a band's very edge aren't sampled; a negative barrier means that the Fermi level lies in the band, and its size is rough", "VASP supplied the band edges' small steps from the k-mesh to the true extrema, and the spin–orbit shift"], "caution": "Some of these results are doubtful; see the notes after them.", "electron_barrier_eV": 0.52, "hole_barrier_eV": 0.13, "hse06_band_gap_eV": 0.65, "interface_energy_J_per_m2": 1.24, "interface_energy_with_no_reservoir_J_per_m2": 1.4, "values_are": "means over the cells", "cells_without_a_result": 0, "barrier_standard_error_eV": 0.09, "barrier_standard_error_is": "from the difference between a cell's two interfaces", "chemical_potentials_against_the_elements_eV": {"Ge": 0.0, "Nb": -0.96, "Al": -0.32}, "cells": [{"contact_face": "(001)", "contact_strains_percent": [4.7, 4.7], "area_angstrom2": 64.4, "formula": "Al44Ge60Nb12", "electron_barrier_eV": 0.35, "hole_barrier_eV": 0.3, "interface_energy_J_per_m2": 1.04, "k_mesh": [4, 4, 1], "largest_force_eV_per_angstrom": 0.108, "relaxation_settled": true, "thickest_mixed_layer_angstrom": 0.0, "contact_atoms": 56, "contact_atoms_over_3.6_angstrom_from_the_semiconductors": 40, "structure_from_the_learned_potential": {"lattice_angstrom": [[8.027, 0.0, 0.0], [0.0, 8.027, 0.0], [-2.029, -2.025, 36.033]], "species": ["Al", "Al", "Al", "Al", "Nb", "Nb", "Nb", "Nb", "Al", "Al", "Al", "Al", "Al", "Al", "Al", "Al", "Ge", "Ge", "Ge", "Ge", "Ge", "Ge", "Ge", "Ge", "Ge", "Ge", "Ge", "Ge", "Ge", "Ge", "Ge", "Ge", "Ge", "Ge", "Ge", "Ge", "Ge", "Ge", "Ge", "Ge", "Ge", "Ge", "Ge", "Ge", "Ge", "Ge", "Ge", "Ge", "Ge", "Ge", "Ge", "Ge", "Ge", "Ge", "Ge", "Ge", "Ge", "Ge", "Ge", "Ge", "Ge", "Ge", "Ge", "Ge", "Ge", "Ge", "Ge", "Ge", "Ge", "Ge", "Ge", "Ge", "Ge", "Ge", "Ge", "Ge", "Al", "Al", "Al", "Al", "Al", "Al", "Al", "Al", "Nb", "Nb", "Nb", "Nb", "Al", "Al", "Al", "Al", "Al", "Al", "Al", "Al", "Al", "Al", "Al", "Al", "Al", "Al", "Al", "Al", "Nb", "Nb", "Nb", "Nb", "Al", "Al", "Al", "Al", "Al", "Al", "Al", "Al"], "cartesian_positions_angstrom": [[2.019, 6.032, -13.91], [2.019, 2.018, -13.91], [6.032, 6.032, -13.91], [6.032, 2.018, -13.91], [4.026, 4.025, -13.753], [4.026, 8.038, -13.753], [8.039, 4.025, -13.753], [8.039, 8.038, -13.753], [6.032, 4.024, -11.903], [2.018, 4.024, -11.903], [6.032, 8.038, -11.903], [2.018, 8.038, -11.903], [4.021, 6.031, -11.706], [8.035, 6.031, -11.706], [8.035, 2.018, -11.706], [4.021, 2.018, -11.706], [2.014, 6.027, -10.054], [2.014, 2.014, -10.054], [6.027, 6.027, -10.054], [6.027, 2.014, -10.054], [2.015, 8.034, -8.546], [2.014, 4.021, -8.546], [6.027, 4.021, -8.546], [6.027, 8.034, -8.546], [8.033, 4.017, -7.112], [8.033, 8.03, -7.112], [4.02, 4.017, -7.112], [4.02, 8.03, -7.112], [4.015, 6.024, -5.686], [4.015, 2.01, -5.687], [0.002, 6.024, -5.686], [0.002, 2.01, -5.687], [6.02, 2.007, -4.257], [6.02, 6.02, -4.257], [2.007, 2.007, -4.257], [2.007, 6.02, -4.257], [6.02, 4.013, -2.838], [6.02, 8.027, -2.838], [2.007, 4.013, -2.838], [2.007, 8.027, -2.838], [0.0, 0.0, -1.419], [0.0, 4.013, -1.419], [4.013, 0.0, -1.419], [4.013, 4.013, -1.419], [0.0, 2.007, 0.0], [0.0, 6.02, 0.0], [4.013, 2.007, 0.0], [4.013, 6.02, 0.0], [2.007, 6.02, 1.419], [2.007, 2.007, 1.419], [6.02, 6.02, 1.419], [6.02, 2.007, 1.419], [2.007, 8.027, 2.838], [2.007, 4.013, 2.838], [6.02, 8.027, 2.838], [6.02, 4.013, 2.838], [4.013, 4.013, 4.257], [4.013, 0.0, 4.257], [8.027, 4.013, 4.257], [8.027, 0.0, 4.257], [4.009, 6.02, 5.687], [4.009, 2.006, 5.688], [8.023, 6.02, 5.687], [8.023, 2.006, 5.687], [2.001, 6.015, 7.11], [6.015, 6.015, 7.11], [2.001, 2.001, 7.112], [6.015, 2.002, 7.112], [2.001, 4.008, 8.545], [6.013, 4.008, 8.545], [6.013, 8.02, 8.545], [2.001, 8.02, 8.545], [8.018, 4.008, 10.054], [4.005, 8.022, 10.054], [8.018, 8.022, 10.054], [4.005, 4.008, 10.054], [8.017, 6.013, 11.709], [4.003, 6.013, 11.709], [4.003, 2.0, 11.709], [8.017, 2.0, 11.709], [6.01, 4.004, 11.913], [1.997, 8.018, 11.913], [6.01, 8.018, 11.913], [1.997, 4.004, 11.913], [6.012, 6.013, 13.761], [6.012, 2.0, 13.761], [1.999, 6.013, 13.761], [1.999, 2.0, 13.761], [8.019, 4.006, 13.916], [4.006, 4.006, 13.915], [8.019, 8.019, 13.916], [4.006, 8.019, 13.915], [-0.008, 2.001, 15.935], [-0.008, 6.014, 15.935], [4.005, 2.001, 15.935], [4.005, 6.014, 15.935], [6.01, 8.02, 15.942], [6.01, 4.006, 15.942], [1.997, 8.02, 15.942], [1.997, 4.006, 15.942], [6.011, 2.0, 18.021], [6.011, 6.013, 18.021], [1.998, 2.0, 18.021], [1.998, 6.013, 18.021], [4.005, 4.007, 18.022], [4.005, 8.02, 18.022], [-0.009, 4.007, 18.022], [-0.009, 8.02, 18.022], [6.011, 4.009, 20.101], [6.011, 8.022, 20.101], [1.998, 4.009, 20.101], [1.998, 8.022, 20.102], [4.003, 1.999, 20.098], [4.003, 6.013, 20.098], [8.016, 1.999, 20.098], [8.016, 6.013, 20.098]]}, "structure_relaxed_in_r2scan": {"lattice_angstrom": [[8.027, 0.0, 0.0], [0.0, 8.027, 0.0], [-2.02, -2.024, 36.147]], "species": ["Al", "Al", "Al", "Al", "Nb", "Nb", "Nb", "Nb", "Al", "Al", "Al", "Al", "Al", "Al", "Al", "Al", "Ge", "Ge", "Ge", "Ge", "Ge", "Ge", "Ge", "Ge", "Ge", "Ge", "Ge", "Ge", "Ge", "Ge", "Ge", "Ge", "Ge", "Ge", "Ge", "Ge", "Ge", "Ge", "Ge", "Ge", "Ge", "Ge", "Ge", "Ge", "Ge", "Ge", "Ge", "Ge", "Ge", "Ge", "Ge", "Ge", "Ge", "Ge", "Ge", "Ge", "Ge", "Ge", "Ge", "Ge", "Ge", "Ge", "Ge", "Ge", "Ge", "Ge", "Ge", "Ge", "Ge", "Ge", "Ge", "Ge", "Ge", "Ge", "Ge", "Ge", "Al", "Al", "Al", "Al", "Al", "Al", "Al", "Al", "Nb", "Nb", "Nb", "Nb", "Al", "Al", "Al", "Al", "Al", "Al", "Al", "Al", "Al", "Al", "Al", "Al", "Al", "Al", "Al", "Al", "Nb", "Nb", "Nb", "Nb", "Al", "Al", "Al", "Al", "Al", "Al", "Al", "Al"], "cartesian_positions_angstrom": [[2.013, 6.03, -13.96], [2.013, 2.016, -13.96], [6.026, 6.03, -13.96], [6.026, 2.016, -13.96], [4.019, 4.023, -13.84], [4.019, 8.037, -13.84], [8.032, 4.023, -13.84], [8.032, 8.037, -13.84], [6.026, 4.023, -11.933], [2.012, 4.023, -11.933], [6.026, 8.036, -11.933], [2.012, 8.036, -11.933], [4.018, 6.029, -11.72], [8.031, 6.029, -11.72], [8.031, 2.016, -11.72], [4.018, 2.016, -11.72], [2.01, 6.027, -10.087], [2.01, 2.013, -10.087], [6.024, 6.027, -10.087], [6.024, 2.013, -10.087], [2.009, 8.032, -8.534], [2.009, 4.019, -8.534], [6.022, 4.019, -8.534], [6.022, 8.032, -8.534], [8.028, 4.016, -7.099], [8.028, 8.029, -7.099], [4.015, 4.016, -7.099], [4.015, 8.029, -7.099], [4.013, 6.022, -5.684], [4.013, 2.009, -5.684], [0.0, 6.022, -5.684], [0.0, 2.009, -5.684], [6.02, 2.007, -4.257], [6.02, 6.02, -4.257], [2.007, 2.007, -4.257], [2.007, 6.02, -4.257], [6.02, 4.013, -2.838], [6.02, 8.027, -2.838], [2.007, 4.013, -2.838], [2.007, 8.027, -2.838], [0.0, 0.0, -1.419], [0.0, 4.013, -1.419], [4.013, 0.0, -1.419], [4.013, 4.013, -1.419], [0.0, 2.007, 0.0], [0.0, 6.02, 0.0], [4.013, 2.007, 0.0], [4.013, 6.02, 0.0], [2.007, 6.02, 1.419], [2.007, 2.007, 1.419], [6.02, 6.02, 1.419], [6.02, 2.007, 1.419], [2.007, 8.027, 2.838], [2.007, 4.013, 2.838], [6.02, 8.027, 2.838], [6.02, 4.013, 2.838], [4.013, 4.013, 4.257], [4.013, 0.0, 4.257], [8.027, 4.013, 4.257], [8.027, 0.0, 4.257], [4.013, 6.02, 5.681], [4.013, 2.006, 5.681], [8.026, 6.02, 5.681], [8.026, 2.006, 5.681], [2.006, 6.018, 7.093], [6.019, 6.018, 7.093], [2.006, 2.005, 7.094], [6.019, 2.005, 7.094], [2.004, 4.011, 8.524], [6.017, 4.011, 8.524], [6.017, 8.024, 8.524], [2.004, 8.024, 8.524], [8.023, 4.008, 10.073], [4.01, 8.022, 10.073], [8.023, 8.022, 10.073], [4.01, 4.008, 10.073], [8.021, 6.014, 11.705], [4.008, 6.014, 11.705], [4.008, 2.001, 11.705], [8.021, 2.001, 11.705], [6.014, 4.007, 11.918], [2.001, 8.02, 11.918], [6.014, 8.02, 11.918], [2.001, 4.007, 11.918], [6.014, 6.013, 13.822], [6.014, 2.0, 13.822], [2.001, 6.013, 13.822], [2.001, 2.0, 13.822], [8.021, 4.006, 13.944], [4.008, 4.006, 13.944], [8.021, 8.02, 13.944], [4.008, 8.02, 13.944], [-0.007, 1.999, 15.968], [-0.007, 6.012, 15.968], [4.006, 1.999, 15.968], [4.006, 6.012, 15.968], [6.013, 8.019, 15.96], [6.013, 4.006, 15.96], [2.0, 8.019, 15.96], [2.0, 4.006, 15.96], [6.013, 1.999, 18.063], [6.013, 6.012, 18.063], [1.999, 1.999, 18.063], [1.999, 6.012, 18.063], [4.006, 4.005, 18.064], [4.006, 8.019, 18.064], [-0.008, 4.005, 18.064], [-0.008, 8.019, 18.064], [6.013, 4.005, 20.16], [6.013, 8.019, 20.16], [1.999, 4.005, 20.16], [1.999, 8.019, 20.16], [4.006, 1.998, 20.168], [4.006, 6.012, 20.168], [8.02, 1.998, 20.168], [8.02, 6.012, 20.168]]}}, {"contact_face": "(110)", "contact_strains_percent": [4.7, -0.8], "area_angstrom2": 96.6, "formula": "Al65Ge98Nb20", "electron_barrier_eV": 0.62, "hole_barrier_eV": 0.04, "interface_energy_J_per_m2": 1.47, "rough_electron_barriers_at_the_semiconductors_upper_and_lower_faces_from_the_field_in_its_middle_eV": [0.86, 0.37], "k_mesh": [6, 2, 1], "largest_force_eV_per_angstrom": 0.093, "relaxation_settled": true, "thickest_mixed_layer_angstrom": 1.4, "contact_atoms": 85, "contact_atoms_over_3.6_angstrom_from_the_semiconductors": 54, "structure_from_the_learned_potential": {"lattice_angstrom": [[4.013, 4.013, 0.0], [-12.04, 12.04, 0.0], [-3.308, 5.227, 37.981]], "species": ["Al", "Al", "Al", "Al", "Al", "Al", "Al", "Al", "Nb", "Nb", "Al", "Al", "Al", "Al", "Nb", "Nb", "Al", "Al", "Al", "Al", "Al", "Al", "Al", "Al", "Ge", "Ge", "Ge", "Ge", "Ge", "Ge", "Ge", "Ge", "Ge", "Ge", "Ge", "Ge", "Ge", "Ge", "Ge", "Ge", "Ge", "Ge", "Ge", "Ge", "Ge", "Ge", "Ge", "Ge", "Ge", "Ge", "Ge", "Ge", "Ge", "Ge", "Ge", "Ge", "Ge", "Ge", "Ge", "Ge", "Ge", "Ge", "Ge", "Ge", "Ge", "Ge", "Ge", "Ge", "Ge", "Ge", "Ge", "Ge", "Ge", "Ge", "Ge", "Ge", "Ge", "Ge", "Ge", "Ge", "Ge", "Ge", "Ge", "Ge", "Ge", "Ge", "Ge", "Ge", "Ge", "Ge", "Ge", "Ge", "Ge", "Ge", "Ge", "Ge", "Ge", "Ge", "Ge", "Ge", "Ge", "Ge", "Ge", "Ge", "Ge", "Ge", "Ge", "Ge", "Ge", "Ge", "Ge", "Ge", "Ge", "Ge", "Ge", "Ge", "Ge", "Al", "Ge", "Ge", "Al", "Al", "Al", "Ge", "Ge", "Al", "Ge", "Al", "Al", "Al", "Nb", "Al", "Nb", "Nb", "Nb", "Al", "Al", "Al", "Al", "Al", "Al", "Al", "Al", "Al", "Al", "Al", "Al", "Nb", "Nb", "Nb", "Nb", "Al", "Al", "Al", "Al", "Al", "Al", "Al", "Al", "Al", "Al", "Al", "Al", "Nb", "Nb", "Nb", "Nb", "Al", "Al", "Al", "Al", "Al", "Al", "Al", "Al", "Al", "Al", "Al", "Al", "Nb", "Nb", "Nb", "Nb"], "cartesian_positions_angstrom": [[2.026, 4.021, -14.729], [-7.017, 13.041, -14.738], [-0.985, 7.052, -14.693], [-6.012, 8.044, -14.694], [-2.977, 5.074, -14.646], [-9.036, 11.009, -14.686], [0.014, 2.014, -14.64], [-4.006, 10.05, -14.614], [-7.554, 15.522, -13.346], [-0.432, 4.568, -13.32], [-8.471, 8.506, -13.234], [-3.545, 7.579, -13.201], [-9.536, 13.442, -13.229], [-2.471, 2.636, -13.194], [-6.501, 10.528, -13.23], [-5.519, 5.561, -13.21], [2.033, 4.032, -12.159], [-6.918, 12.946, -12.124], [-1.079, 7.158, -12.085], [-6.014, 8.045, -12.054], [-3.082, 5.089, -11.966], [-8.935, 10.988, -11.994], [-4.011, 10.055, -11.887], [0.018, 2.016, -11.862], [-8.159, 14.676, -10.88], [0.14, 5.389, -10.855], [-6.123, 10.192, -10.39], [-1.916, 9.894, -10.384], [-1.704, 1.91, -9.849], [1.723, 2.104, -9.852], [-9.926, 10.093, -9.853], [-2.1, 5.988, -9.834], [-6.014, 8.036, -8.93], [-5.982, 11.988, -8.61], [-2.034, 8.104, -8.596], [-1.983, 3.953, -8.446], [-10.044, 12.111, -8.444], [2.015, 4.014, -8.328], [-7.944, 7.992, -7.255], [-4.091, 8.074, -7.249], [-7.97, 12.037, -7.118], [-0.043, 8.036, -7.113], [-0.016, 4.05, -6.986], [-7.998, 16.019, -6.985], [-8.013, 9.988, -5.735], [-8.01, 14.0, -5.64], [-4.025, 6.073, -5.734], [-4.012, 10.04, -5.737], [0.001, 2.009, -5.638], [-0.014, 6.069, -5.64], [-2.007, 10.033, -4.257], [-6.02, 10.033, -4.257], [2.007, 6.02, -4.257], [-2.007, 6.02, -4.257], [-6.02, 14.047, -4.257], [2.007, 2.007, -4.257], [-6.02, 8.027, -2.838], [-6.02, 12.04, -2.838], [-2.007, 4.013, -2.838], [-2.007, 8.027, -2.838], [-10.033, 12.04, -2.838], [2.007, 4.013, -2.838], [0.0, 8.027, -1.419], [-4.013, 8.027, -1.419], [4.013, 4.013, -1.419], [0.0, 4.013, -1.419], [-4.013, 12.04, -1.419], [-8.027, 12.04, -1.419], [-4.013, 6.02, 0.0], [-4.013, 10.033, 0.0], [0.0, 2.007, 0.0], [0.0, 6.02, 0.0], [-8.027, 10.033, 0.0], [-8.027, 14.047, 0.0], [2.007, 6.02, 1.419], [-2.007, 6.02, 1.419], [-6.02, 14.047, 1.419], [2.007, 2.007, 1.419], [-2.007, 10.033, 1.419], [-6.02, 10.033, 1.419], [-2.007, 4.013, 2.838], [-2.007, 8.027, 2.838], [-10.033, 12.04, 2.838], [2.007, 4.013, 2.838], [-6.02, 8.027, 2.838], [-6.02, 12.04, 2.838], [4.013, 4.013, 4.257], [0.0, 4.013, 4.257], [-4.013, 12.04, 4.257], [-8.027, 12.04, 4.257], [0.0, 8.027, 4.257], [-4.013, 8.027, 4.257], [0.03, 2.001, 5.626], [0.022, 6.005, 5.691], [-8.025, 10.04, 5.717], [-8.032, 14.053, 5.703], [-4.07, 6.02, 5.652], [-4.024, 10.043, 5.731], [-2.069, 5.97, 7.017], [2.103, 5.932, 7.065], [1.965, 2.027, 7.095], [-10.044, 10.103, 7.148], [-2.002, 10.015, 7.167], [-6.034, 10.078, 7.2], [-1.981, 3.944, 8.41], [-2.02, 7.917, 8.518], [-10.127, 12.137, 8.579], [-5.959, 8.025, 8.632], [-6.109, 12.151, 8.636], [1.982, 3.971, 8.59], [0.042, 7.17, 9.65], [-0.078, 4.624, 9.84], [-8.038, 8.122, 9.982], [-3.914, 7.872, 10.025], [-8.201, 12.507, 10.049], [-8.072, 16.028, 10.139], [-8.094, 10.323, 11.21], [-3.489, 9.961, 11.267], [2.53, 5.316, 11.821], [-2.905, 3.318, 11.836], [-0.19, 4.231, 12.374], [-9.229, 13.204, 12.434], [-3.394, 7.253, 12.468], [-7.31, 15.178, 12.559], [-1.35, 9.349, 12.595], [-4.363, 12.161, 12.66], [-6.161, 10.243, 12.665], [-0.818, 6.776, 13.653], [0.319, 1.727, 13.686], [-6.844, 12.697, 13.762], [-8.854, 10.673, 13.847], [-5.804, 7.743, 13.824], [-2.816, 4.85, 13.867], [2.31, 3.662, 13.864], [-3.82, 9.769, 13.989], [1.744, 6.254, 15.054], [-0.261, 4.254, 15.098], [-9.3, 13.229, 15.188], [-3.299, 7.277, 15.223], [-1.289, 9.273, 15.228], [-7.303, 15.262, 15.238], [-6.34, 10.249, 15.28], [-4.307, 12.257, 15.292], [-3.787, 9.748, 16.623], [-8.824, 10.748, 16.573], [2.228, 3.731, 16.538], [-2.758, 4.734, 16.534], [-6.81, 12.753, 16.565], [0.223, 1.718, 16.487], [-0.77, 6.764, 16.483], [-5.81, 7.759, 16.586], [-4.303, 12.269, 17.951], [-9.321, 13.267, 17.89], [1.73, 6.242, 17.821], [-3.287, 7.243, 17.915], [-6.314, 10.26, 17.957], [-7.313, 15.276, 17.922], [-0.274, 4.235, 17.852], [-1.277, 9.252, 17.912], [-5.792, 7.744, 19.29], [-6.81, 12.767, 19.28], [0.217, 1.726, 19.224], [-0.77, 6.732, 19.224], [-8.818, 10.761, 19.29], [2.224, 3.733, 19.257], [-2.784, 4.733, 19.236], [-3.794, 9.757, 19.29], [-6.308, 10.262, 20.641], [-7.312, 15.278, 20.629], [-0.282, 4.234, 20.579], [-1.283, 9.247, 20.59], [-4.297, 12.271, 20.626], [-9.322, 13.269, 20.6], [1.719, 6.236, 20.558], [-3.287, 7.242, 20.622], [-3.775, 9.748, 21.972], [-8.806, 10.763, 22.009], [2.221, 3.725, 21.981], [-2.794, 4.728, 21.936], [-6.809, 12.783, 21.995], [0.214, 1.716, 21.957], [-0.782, 6.731, 21.958], [-5.799, 7.759, 21.996]]}, "structure_relaxed_in_r2scan": {"lattice_angstrom": [[4.013, 4.013, 0.0], [-12.04, 12.04, 0.0], [-3.306, 5.228, 37.933]], "species": ["Al", "Al", "Al", "Al", "Al", "Al", "Al", "Al", "Nb", "Nb", "Al", "Al", "Al", "Al", "Nb", "Nb", "Al", "Al", "Al", "Al", "Al", "Al", "Al", "Al", "Ge", "Ge", "Ge", "Ge", "Ge", "Ge", "Ge", "Ge", "Ge", "Ge", "Ge", "Ge", "Ge", "Ge", "Ge", "Ge", "Ge", "Ge", "Ge", "Ge", "Ge", "Ge", "Ge", "Ge", "Ge", "Ge", "Ge", "Ge", "Ge", "Ge", "Ge", "Ge", "Ge", "Ge", "Ge", "Ge", "Ge", "Ge", "Ge", "Ge", "Ge", "Ge", "Ge", "Ge", "Ge", "Ge", "Ge", "Ge", "Ge", "Ge", "Ge", "Ge", "Ge", "Ge", "Ge", "Ge", "Ge", "Ge", "Ge", "Ge", "Ge", "Ge", "Ge", "Ge", "Ge", "Ge", "Ge", "Ge", "Ge", "Ge", "Ge", "Ge", "Ge", "Ge", "Ge", "Ge", "Ge", "Ge", "Ge", "Ge", "Ge", "Ge", "Ge", "Ge", "Ge", "Ge", "Ge", "Ge", "Ge", "Ge", "Ge", "Ge", "Ge", "Al", "Ge", "Ge", "Al", "Al", "Al", "Ge", "Ge", "Al", "Ge", "Al", "Al", "Al", "Nb", "Al", "Nb", "Nb", "Nb", "Al", "Al", "Al", "Al", "Al", "Al", "Al", "Al", "Al", "Al", "Al", "Al", "Nb", "Nb", "Nb", "Nb", "Al", "Al", "Al", "Al", "Al", "Al", "Al", "Al", "Al", "Al", "Al", "Al", "Nb", "Nb", "Nb", "Nb", "Al", "Al", "Al", "Al", "Al", "Al", "Al", "Al", "Al", "Al", "Al", "Al", "Nb", "Nb", "Nb", "Nb"], "cartesian_positions_angstrom": [[2.027, 4.017, -14.738], [-7.015, 13.054, -14.715], [-0.989, 7.034, -14.671], [-6.014, 8.042, -14.676], [-2.978, 5.061, -14.626], [-9.038, 11.017, -14.666], [0.015, 2.012, -14.62], [-4.008, 10.046, -14.605], [-7.552, 15.536, -13.334], [-0.439, 4.546, -13.307], [-8.472, 8.513, -13.167], [-3.551, 7.566, -13.14], [-9.526, 13.445, -13.214], [-2.486, 2.63, -13.177], [-6.505, 10.52, -13.201], [-5.523, 5.561, -13.174], [2.034, 4.032, -12.195], [-6.911, 12.938, -12.1], [-1.093, 7.155, -12.063], [-6.017, 8.044, -12.033], [-3.045, 5.04, -11.96], [-8.982, 11.034, -11.988], [-4.009, 10.052, -11.896], [0.019, 2.017, -11.841], [-8.212, 14.614, -10.886], [0.189, 5.447, -10.863], [-6.087, 10.173, -10.343], [-1.923, 9.914, -10.338], [-1.7, 1.948, -9.831], [1.712, 2.064, -9.832], [-9.978, 10.08, -9.862], [-2.057, 5.995, -9.842], [-6.015, 8.034, -8.892], [-5.976, 12.002, -8.581], [-2.047, 8.087, -8.572], [-1.951, 3.957, -8.431], [-10.076, 12.1, -8.431], [2.011, 4.013, -8.337], [-7.944, 7.982, -7.228], [-4.093, 8.081, -7.222], [-7.987, 12.021, -7.121], [-0.031, 8.05, -7.121], [-0.003, 4.055, -6.976], [-8.014, 16.012, -6.978], [-8.017, 9.986, -5.731], [-8.014, 13.996, -5.641], [-4.021, 6.072, -5.73], [-4.013, 10.038, -5.721], [0.001, 2.006, -5.634], [-0.011, 6.072, -5.641], [-2.007, 10.033, -4.257], [-6.02, 10.033, -4.257], [2.007, 6.02, -4.257], [-2.007, 6.02, -4.257], [-6.02, 14.047, -4.257], [2.007, 2.007, -4.257], [-6.02, 8.027, -2.838], [-6.02, 12.04, -2.838], [-2.007, 4.013, -2.838], [-2.007, 8.027, -2.838], [-10.033, 12.04, -2.838], [2.007, 4.013, -2.838], [0.0, 8.027, -1.419], [-4.013, 8.027, -1.419], [4.013, 4.013, -1.419], [0.0, 4.013, -1.419], [-4.013, 12.04, -1.419], [-8.027, 12.04, -1.419], [-4.013, 6.02, 0.0], [-4.013, 10.033, 0.0], [0.0, 2.007, 0.0], [0.0, 6.02, 0.0], [-8.027, 10.033, 0.0], [-8.027, 14.047, 0.0], [2.007, 6.02, 1.419], [-2.007, 6.02, 1.419], [-6.02, 14.047, 1.419], [2.007, 2.007, 1.419], [-2.007, 10.033, 1.419], [-6.02, 10.033, 1.419], [-2.007, 4.013, 2.838], [-2.007, 8.027, 2.838], [-10.033, 12.04, 2.838], [2.007, 4.013, 2.838], [-6.02, 8.027, 2.838], [-6.02, 12.04, 2.838], [4.013, 4.013, 4.257], [0.0, 4.013, 4.257], [-4.013, 12.04, 4.257], [-8.027, 12.04, 4.257], [0.0, 8.027, 4.257], [-4.013, 8.027, 4.257], [0.031, 1.999, 5.625], [0.029, 5.998, 5.706], [-8.024, 10.042, 5.712], [-8.025, 14.057, 5.695], [-4.065, 6.021, 5.647], [-4.021, 10.044, 5.723], [-2.067, 5.967, 7.02], [2.116, 5.928, 7.085], [1.98, 2.045, 7.08], [-10.044, 10.101, 7.135], [-2.0, 10.015, 7.152], [-6.032, 10.076, 7.184], [-1.99, 3.947, 8.422], [-2.027, 7.926, 8.504], [-10.104, 12.148, 8.547], [-5.956, 8.028, 8.607], [-6.107, 12.151, 8.615], [2.0, 3.958, 8.624], [0.016, 7.155, 9.636], [-0.084, 4.62, 9.834], [-8.034, 8.089, 9.964], [-3.924, 7.906, 10.023], [-8.185, 12.462, 10.048], [-8.019, 16.139, 10.162], [-8.086, 10.297, 11.181], [-3.515, 9.97, 11.285], [2.572, 5.415, 11.838], [-2.951, 3.313, 11.816], [-0.227, 4.198, 12.345], [-9.219, 13.203, 12.426], [-3.411, 7.25, 12.452], [-7.297, 15.175, 12.518], [-1.329, 9.326, 12.575], [-4.379, 12.175, 12.641], [-6.164, 10.248, 12.645], [-0.87, 6.774, 13.653], [0.356, 1.709, 13.684], [-6.857, 12.696, 13.718], [-8.861, 10.676, 13.846], [-5.821, 7.74, 13.786], [-2.833, 4.814, 13.868], [2.322, 3.668, 13.838], [-3.828, 9.76, 13.984], [1.752, 6.25, 15.024], [-0.261, 4.242, 15.067], [-9.299, 13.233, 15.176], [-3.312, 7.26, 15.204], [-1.306, 9.272, 15.21], [-7.305, 15.255, 15.216], [-6.333, 10.248, 15.265], [-4.306, 12.256, 15.275], [-3.797, 9.753, 16.597], [-8.822, 10.746, 16.558], [2.21, 3.752, 16.507], [-2.761, 4.721, 16.519], [-6.818, 12.757, 16.562], [0.235, 1.725, 16.497], [-0.779, 6.742, 16.476], [-5.814, 7.758, 16.581], [-4.305, 12.266, 17.931], [-9.316, 13.268, 17.874], [1.733, 6.242, 17.806], [-3.288, 7.24, 17.889], [-6.31, 10.259, 17.938], [-7.313, 15.271, 17.897], [-0.274, 4.23, 17.831], [-1.275, 9.251, 17.882], [-5.791, 7.745, 19.264], [-6.811, 12.771, 19.269], [0.206, 1.732, 19.22], [-0.773, 6.737, 19.2], [-8.817, 10.768, 19.278], [2.22, 3.727, 19.233], [-2.78, 4.734, 19.221], [-3.794, 9.761, 19.272], [-6.305, 10.258, 20.624], [-7.312, 15.276, 20.609], [-0.281, 4.233, 20.562], [-1.281, 9.245, 20.556], [-4.294, 12.271, 20.606], [-9.322, 13.268, 20.583], [1.722, 6.233, 20.539], [-3.284, 7.244, 20.591], [-3.771, 9.74, 21.945], [-8.819, 10.755, 21.986], [2.223, 3.74, 21.951], [-2.802, 4.74, 21.909], [-6.817, 12.767, 21.992], [0.222, 1.726, 21.963], [-0.783, 6.727, 21.919], [-5.796, 7.761, 21.959]]}}, {"contact_face": "(100)", "contact_strains_percent": [4.7, -6.4], "area_angstrom2": 64.4, "formula": "Al43Ge72Nb14", "electron_barrier_eV": 0.6, "hole_barrier_eV": 0.05, "interface_energy_J_per_m2": 1.2, "rough_electron_barriers_at_the_semiconductors_upper_and_lower_faces_from_the_field_in_its_middle_eV": [0.5, 0.7], "k_mesh": [4, 4, 1], "largest_force_eV_per_angstrom": 0.038, "relaxation_settled": true, "thickest_mixed_layer_angstrom": 0.0, "contact_atoms": 57, "contact_atoms_over_3.6_angstrom_from_the_semiconductors": 40, "structure_from_the_learned_potential": {"lattice_angstrom": [[8.027, 0.0, 0.0], [0.0, 8.027, 0.0], [-2.03, 3.999, 39.743]], "species": ["Al", "Al", "Al", "Al", "Al", "Al", "Nb", "Nb", "Nb", "Nb", "Al", "Al", "Al", "Al", "Al", "Al", "Ge", "Ge", "Ge", "Ge", "Ge", "Ge", "Ge", "Ge", "Ge", "Ge", "Ge", "Ge", "Ge", "Ge", "Ge", "Ge", "Ge", "Ge", "Ge", "Ge", "Ge", "Ge", "Ge", "Ge", "Ge", "Ge", "Ge", "Ge", "Ge", "Ge", "Ge", "Ge", "Ge", "Ge", "Ge", "Ge", "Ge", "Ge", "Ge", "Ge", "Ge", "Ge", "Ge", "Ge", "Ge", "Ge", "Ge", "Ge", "Ge", "Ge", "Ge", "Ge", "Ge", "Ge", "Ge", "Ge", "Ge", "Ge", "Ge", "Ge", "Ge", "Ge", "Ge", "Ge", "Ge", "Ge", "Ge", "Ge", "Ge", "Ge", "Ge", "Ge", "Al", "Al", "Al", "Nb", "Nb", "Al", "Al", "Al", "Al", "Nb", "Al", "Nb", "Al", "Al", "Al", "Al", "Al", "Al", "Al", "Nb", "Nb", "Al", "Al", "Al", "Al", "Al", "Al", "Nb", "Nb", "Al", "Al", "Al", "Al", "Al", "Al", "Nb", "Nb", "Al", "Al", "Al", "Al"], "cartesian_positions_angstrom": [[4.024, 1.994, -15.261], [8.037, 1.994, -15.261], [6.032, 4.025, -15.259], [2.019, 4.025, -15.26], [8.038, 6.055, -15.261], [4.024, 6.055, -15.261], [6.032, 0.01, -15.231], [2.019, 0.01, -15.23], [8.039, 4.024, -13.382], [4.026, 4.024, -13.382], [6.028, 6.008, -13.356], [2.015, 6.008, -13.356], [2.015, 2.04, -13.36], [6.028, 2.039, -13.36], [4.021, 8.037, -13.087], [8.034, 8.037, -13.087], [8.033, 2.167, -11.462], [4.021, 5.883, -11.461], [8.035, 5.882, -11.462], [4.02, 2.168, -11.462], [2.014, 1.994, -9.978], [6.027, 1.994, -9.978], [6.029, 6.043, -9.975], [2.015, 6.043, -9.975], [2.011, 4.018, -8.553], [6.024, 4.018, -8.552], [6.024, 8.033, -8.532], [2.011, 8.033, -8.532], [8.03, 4.017, -7.122], [4.017, 4.016, -7.122], [4.017, 8.031, -7.108], [8.03, 0.004, -7.108], [4.014, 6.019, -5.686], [4.014, 2.014, -5.686], [0.001, 6.019, -5.686], [0.001, 2.015, -5.686], [6.02, 2.007, -4.257], [6.02, 6.02, -4.257], [2.007, 2.007, -4.257], [2.007, 6.02, -4.257], [6.02, 4.013, -2.838], [6.02, 8.027, -2.838], [2.007, 4.013, -2.838], [2.007, 8.027, -2.838], [0.0, 0.0, -1.419], [0.0, 4.013, -1.419], [4.013, 0.0, -1.419], [4.013, 4.013, -1.419], [0.0, 2.007, 0.0], [0.0, 6.02, 0.0], [4.013, 2.007, 0.0], [4.013, 6.02, 0.0], [2.007, 6.02, 1.419], [2.007, 2.007, 1.419], [6.02, 6.02, 1.419], [6.02, 2.007, 1.419], [2.007, 8.027, 2.838], [2.007, 4.013, 2.838], [6.02, 8.027, 2.838], [6.02, 4.013, 2.838], [4.013, 4.013, 4.257], [4.013, 0.0, 4.257], [8.027, 4.013, 4.257], [8.027, 0.0, 4.257], [4.01, 6.024, 5.682], [4.01, 2.002, 5.682], [8.023, 6.021, 5.687], [8.024, 2.005, 5.687], [2.006, 6.028, 7.11], [2.006, 1.99, 7.11], [6.012, 6.028, 7.11], [6.012, 1.99, 7.11], [2.047, 4.009, 8.515], [5.966, 4.009, 8.516], [2.022, 8.022, 8.563], [5.991, 8.022, 8.564], [8.019, 4.007, 9.86], [8.019, 8.021, 9.972], [4.005, 4.003, 10.004], [4.005, 8.017, 10.022], [8.017, 2.098, 11.388], [8.018, 5.916, 11.389], [4.005, 5.999, 11.445], [4.002, 2.006, 11.446], [5.998, 6.037, 12.971], [2.01, 6.037, 12.97], [5.995, 1.98, 12.971], [2.006, 1.982, 12.972], [8.016, 8.023, 13.011], [6.004, 4.008, 14.664], [2.001, 4.009, 14.665], [1.938, 8.023, 14.895], [6.071, 8.024, 14.896], [4.004, 6.061, 14.9], [4.003, 1.96, 14.902], [8.017, 5.993, 15.001], [8.015, 2.028, 15.002], [4.004, 4.01, 16.752], [4.003, 8.024, 16.781], [8.017, 4.01, 16.795], [6.001, 2.022, 16.809], [2.003, 2.023, 16.808], [6.002, 6.002, 16.811], [2.003, 6.001, 16.811], [8.017, 8.025, 16.849], [8.016, 6.018, 18.726], [4.003, 6.018, 18.714], [5.999, 8.023, 18.73], [2.005, 8.023, 18.73], [8.015, 2.005, 18.728], [4.002, 2.005, 18.716], [6.003, 4.012, 18.707], [2.002, 4.012, 18.707], [6.008, 2.007, 20.646], [1.996, 2.007, 20.646], [4.002, 4.01, 20.642], [8.015, 4.01, 20.642], [6.008, 6.016, 20.648], [1.996, 6.015, 20.648], [4.002, 8.024, 20.648], [8.015, 8.024, 20.648], [4.002, 6.016, 22.568], [8.015, 6.016, 22.568], [1.995, 8.023, 22.556], [6.008, 8.023, 22.556], [4.002, 2.006, 22.57], [8.015, 2.006, 22.57], [1.995, 4.011, 22.586], [6.009, 4.011, 22.586]]}, "structure_relaxed_in_r2scan": {"lattice_angstrom": [[8.027, 0.0, 0.0], [0.0, 8.027, 0.0], [-2.027, 4.007, 39.738]], "species": ["Al", "Al", "Al", "Al", "Al", "Al", "Nb", "Nb", "Nb", "Nb", "Al", "Al", "Al", "Al", "Al", "Al", "Ge", "Ge", "Ge", "Ge", "Ge", "Ge", "Ge", "Ge", "Ge", "Ge", "Ge", "Ge", "Ge", "Ge", "Ge", "Ge", "Ge", "Ge", "Ge", "Ge", "Ge", "Ge", "Ge", "Ge", "Ge", "Ge", "Ge", "Ge", "Ge", "Ge", "Ge", "Ge", "Ge", "Ge", "Ge", "Ge", "Ge", "Ge", "Ge", "Ge", "Ge", "Ge", "Ge", "Ge", "Ge", "Ge", "Ge", "Ge", "Ge", "Ge", "Ge", "Ge", "Ge", "Ge", "Ge", "Ge", "Ge", "Ge", "Ge", "Ge", "Ge", "Ge", "Ge", "Ge", "Ge", "Ge", "Ge", "Ge", "Ge", "Ge", "Ge", "Ge", "Al", "Al", "Al", "Nb", "Nb", "Al", "Al", "Al", "Al", "Nb", "Al", "Nb", "Al", "Al", "Al", "Al", "Al", "Al", "Al", "Nb", "Nb", "Al", "Al", "Al", "Al", "Al", "Al", "Nb", "Nb", "Al", "Al", "Al", "Al", "Al", "Al", "Nb", "Nb", "Al", "Al", "Al", "Al"], "cartesian_positions_angstrom": [[4.021, 1.99, -15.275], [8.035, 1.99, -15.275], [6.028, 4.018, -15.248], [2.015, 4.018, -15.247], [8.035, 6.046, -15.275], [4.021, 6.046, -15.275], [6.028, 0.004, -15.221], [2.015, 0.004, -15.22], [8.034, 4.018, -13.365], [4.022, 4.018, -13.364], [6.028, 6.004, -13.375], [2.015, 6.004, -13.374], [2.015, 2.031, -13.375], [6.028, 2.031, -13.375], [4.022, 8.032, -13.088], [8.034, 8.032, -13.089], [8.033, 2.161, -11.471], [4.02, 5.878, -11.472], [8.033, 5.878, -11.472], [4.02, 2.161, -11.471], [2.013, 1.986, -9.969], [6.026, 1.987, -9.968], [6.026, 6.043, -9.968], [2.013, 6.043, -9.968], [2.01, 4.014, -8.558], [6.024, 4.014, -8.558], [6.024, 8.028, -8.53], [2.01, 8.028, -8.53], [8.03, 4.014, -7.125], [4.016, 4.014, -7.125], [4.016, 8.028, -7.109], [8.03, 0.001, -7.109], [4.014, 6.018, -5.687], [4.014, 2.01, -5.687], [0.001, 6.018, -5.687], [0.001, 2.01, -5.687], [6.02, 2.007, -4.257], [6.02, 6.02, -4.257], [2.007, 2.007, -4.257], [2.007, 6.02, -4.257], [6.02, 4.013, -2.838], [6.02, 8.027, -2.838], [2.007, 4.013, -2.838], [2.007, 8.027, -2.838], [0.0, 0.0, -1.419], [0.0, 4.013, -1.419], [4.013, 0.0, -1.419], [4.013, 4.013, -1.419], [0.0, 2.007, 0.0], [0.0, 6.02, 0.0], [4.013, 2.007, 0.0], [4.013, 6.02, 0.0], [2.007, 6.02, 1.419], [2.007, 2.007, 1.419], [6.02, 6.02, 1.419], [6.02, 2.007, 1.419], [2.007, 8.027, 2.838], [2.007, 4.013, 2.838], [6.02, 8.027, 2.838], [6.02, 4.013, 2.838], [4.013, 4.013, 4.257], [4.013, 0.0, 4.257], [8.027, 4.013, 4.257], [8.027, 0.0, 4.257], [4.01, 6.026, 5.682], [4.01, 2.0, 5.682], [8.023, 6.02, 5.688], [8.024, 2.006, 5.688], [2.006, 6.027, 7.113], [2.006, 1.997, 7.113], [6.013, 6.027, 7.113], [6.013, 1.997, 7.113], [2.055, 4.012, 8.522], [5.96, 4.011, 8.522], [2.018, 8.025, 8.559], [5.996, 8.025, 8.559], [8.02, 4.012, 9.849], [8.02, 8.025, 9.984], [4.007, 4.01, 10.026], [4.007, 8.024, 10.01], [8.018, 2.12, 11.387], [8.018, 5.903, 11.387], [4.005, 6.025, 11.447], [4.005, 1.995, 11.447], [6.024, 6.035, 12.99], [1.984, 6.036, 12.99], [6.024, 1.987, 12.99], [1.984, 1.987, 12.99], [8.015, 8.024, 13.015], [6.013, 4.011, 14.642], [1.991, 4.012, 14.642], [1.929, 8.024, 14.917], [6.075, 8.025, 14.917], [4.002, 6.072, 14.933], [4.002, 1.95, 14.932], [8.015, 5.997, 15.013], [8.015, 2.026, 15.013], [4.002, 4.011, 16.745], [4.002, 8.025, 16.78], [8.016, 4.011, 16.798], [5.997, 2.016, 16.808], [2.007, 2.015, 16.808], [5.997, 6.007, 16.808], [2.007, 6.007, 16.808], [8.015, 8.025, 16.849], [8.015, 6.014, 18.727], [4.002, 6.019, 18.718], [6.001, 8.025, 18.75], [2.002, 8.025, 18.75], [8.015, 2.008, 18.728], [4.001, 2.004, 18.718], [6.002, 4.012, 18.712], [2.002, 4.012, 18.713], [6.005, 2.003, 20.646], [1.998, 2.003, 20.646], [4.001, 4.012, 20.64], [8.015, 4.012, 20.641], [6.005, 6.02, 20.646], [1.998, 6.02, 20.646], [4.001, 8.025, 20.649], [8.015, 8.025, 20.648], [4.001, 6.015, 22.57], [8.015, 6.014, 22.569], [1.994, 8.025, 22.566], [6.009, 8.025, 22.566], [4.001, 2.008, 22.57], [8.014, 2.009, 22.569], [1.994, 4.012, 22.568], [6.008, 4.012, 22.568]]}}], "notes_on_the_results": {"notes": ["at hole barriers under 0.02 eV the Fermi level is inside r²SCAN's own valence band, whose holes may hold the barrier up", "the search could add or remove atoms at the chemical potentials given, as if from a reservoir, and the interface energy includes what that gained; had the two crystals been their only source, with pure elements left over, the same cells would give 1.40 J/m², or less if those elements reacted in turn"]}, "run_times": ["structure search with the learned potential PET-MAD, 6 runs (116 to 183 atoms): 425 to 820 s each on 16 vCPUs (AMD EPYC, Intel Xeon).", "r²SCAN relaxation in our DFT code, 3 runs (116 to 183 atoms): 113 to 245 s each on 16 vCPUs (Intel Xeon).", "r²SCAN single point in our DFT code (116 atoms): 325 s on 16 vCPUs (AMD EPYC).", "r²SCAN single point in our DFT code (183 atoms): 149 s on 60 vCPUs (AMD EPYC).", "r²SCAN single point in our DFT code (129 atoms): 160 s on 16 vCPUs (AMD EPYC)."]}